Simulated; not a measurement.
{"material": "amorphous Ga₀.₈In₀.₂O₁.₂₉N₀.₁₄ on 4H-SiC", "family": "amorphous insulators on GaN and silicon carbide", "design": {"channel": "4H-SiC", "host": "Ga", "guest": "In", "share": 0.2, "nitrogen": 0.1}, "what": "one periodic stack of amorphous Ga₀.₈In₀.₂O₁.₂₉N₀.₁₄ and 4H-SiC(0001), with two interfaces", "formula": "Ga40In10C120H24N8O75Si120", "method": "Quenched from the melt with the learned potential PET-MAD, and partly relaxed in r²SCAN with the channel's inner planes held. The barriers use this stack's line-up, HSE06 edges for the channel, and dielectric-dependent PBE0 edges for the vibrating glass. The channel is two mirrored halves, whose backs are capped with hydrogen and face each other across a gap.", "check_against_measurements": {"summary": "Barriers for holes were compared with 18 photoemission values from three groups, mostly of simple oxides on GaN. A change of insulator within one group's values was 0.63 eV off, against 1.03 eV for predicting no change, but among the metal oxides alone it was hardly better than predicting no change. Barriers for electrons failed the same check (1.6 eV off, no better than no change), and oxynitrides, the interface's own dipole and the other properties are unchecked.", "properties": {"barrier for holes": {"bar": "missed, with an error in a change of 0.63 eV, where 0.5 was allowed and predicting no change gives 1.03", "least_change_taken_as_resolved": "0.65 eV"}}, "failed": {"barrier for electrons": "an error in a change of 1.63 eV, against a bar of 0.50 and 1.60 for predicting no change"}}, "known_limit": "Against 12 measured cases on GaN and SiC, ten of this method's conduction edges were within about 0.8 eV, as often high as low. MgO's was about 3 eV too low, and that of an oxide of Al and Ti 1.5 eV too high. So a change in the barrier for electrons between insulators was no better than predicting none.", "caveats": ["By our own rule, a cell is partly crystallised if its cations' strongest Bragg peak is over half a perfect crystal's. Glassy ones have 0.15 to 0.4 of it, and some lie between.", "The hybrid's gaps of these glasses can miss those of real films by about 2 eV either way. Silica's is 9.9 eV against a measured 8.9 (Afanas'ev and Stesmans, 2000), and MgO's barriers on GaN are 2.3 eV for holes and 0.1 for electrons, against a measured 1.2 and 2.8 (Supardan and colleagues, 2019)."], "quench_ps": 13.8, "partly_crystallised": false, "strongest_bragg_peak_of_the_cations": 0.23, "barriers_ev": {"electrons": -1.845, "holes": 2.306}, "r2scan_gap_at_one_k_point_ev": 0.718, "largest_force_left_ev_angstrom": 0.053, "structure_from_learned_potential": {"lattice_angstrom": [[9.228, 5.328, 0.0], [-9.228, 5.328, 0.0], [0.0, 0.0, 46.102]], "sites_fractional": [["Si", 0.0027, 0.5017, 0.594], ["Si", 0.1683, 0.8344, 0.5936], ["Si", 0.0064, 0.0027, 0.5943], ["Si", 0.1706, 0.3331, 0.5948], ["Si", 0.3325, 0.665, 0.5944], ["Si", 0.3369, 0.1674, 0.5936], ["Si", 0.5027, 0.5033, 0.5955], ["Si", 0.6691, 0.8357, 0.5954], ["Si", 0.501, 0.9984, 0.595], ["Si", 0.6699, 0.3357, 0.5936], ["Si", 0.8373, 0.6684, 0.5932], ["Si", 0.8379, 0.1689, 0.5955], ["C", 0.1686, 0.6683, 0.5805], ["C", 0.3359, 0.0001, 0.5806], ["C", 0.1703, 0.168, 0.5803], ["C", 0.3355, 0.5008, 0.5809], ["C", 0.5011, 0.833, 0.5813], ["C", 0.5023, 0.3356, 0.5808], ["C", 0.6695, 0.669, 0.5811], ["C", 0.8372, 0.0014, 0.5815], ["C", 0.6681, 0.1661, 0.5815], ["C", 0.8363, 0.501, 0.58], ["C", 0.003, 0.8353, 0.5802], ["C", 0.004, 0.3352, 0.5811], ["Si", 0.167, 0.6668, 0.5397], ["Si", 0.3339, 1.0, 0.5398], ["Si", 0.1671, 0.167, 0.5397], ["Si", 0.3337, 0.5, 0.5401], ["Si", 0.5002, 0.8332, 0.5402], ["Si", 0.5002, 0.334, 0.5399], ["Si", 0.6668, 0.6671, 0.5402], ["Si", 0.8339, 0.0001, 0.5404], ["Si", 0.6667, 0.1663, 0.5403], ["Si", 0.8337, 0.5, 0.5395], ["Si", 0.0004, 0.8338, 0.5395], ["Si", 0.0006, 0.3335, 0.5402], ["C", 0.1667, 0.5, 0.5263], ["C", 0.3333, 0.8333, 0.5263], ["C", 0.1667, 1.0, 0.5263], ["C", 0.3333, 0.3333, 0.5263], ["C", 0.5, 0.6667, 0.5263], ["C", 0.5, 0.1667, 0.5263], ["C", 0.6667, 0.5, 0.5263], ["C", 0.8333, 0.8333, 0.5263], ["C", 0.6667, 1.0, 0.5263], ["C", 0.8333, 0.3333, 0.5263], ["C", 0.0, 0.6667, 0.5263], ["C", 0.0, 0.1667, 0.5263], ["Si", 0.1667, 0.5, 0.4852], ["Si", 0.3333, 0.8333, 0.4852], ["Si", 0.1667, 1.0, 0.4852], ["Si", 0.3333, 0.3333, 0.4852], ["Si", 0.5, 0.6667, 0.4852], ["Si", 0.5, 0.1667, 0.4852], ["Si", 0.6667, 0.5, 0.4852], ["Si", 0.8333, 0.8333, 0.4852], ["Si", 0.6667, 1.0, 0.4852], ["Si", 0.8333, 0.3333, 0.4852], ["Si", 0.0, 0.6667, 0.4852], ["Si", 0.0, 0.1667, 0.4852], ["C", 0.1667, 0.6667, 0.4715], ["C", 0.3333, 0.0, 0.4715], ["C", 0.1667, 0.1667, 0.4715], ["C", 0.3333, 0.5, 0.4715], ["C", 0.5, 0.8333, 0.4715], ["C", 0.5, 0.3333, 0.4715], ["C", 0.6667, 0.6667, 0.4715], ["C", 0.8333, 0.0, 0.4715], ["C", 0.6667, 0.1667, 0.4715], ["C", 0.8333, 0.5, 0.4715], ["C", 0.0, 0.8333, 0.4715], ["C", 0.0, 0.3333, 0.4715], ["Si", 0.1667, 0.6667, 0.4306], ["Si", 0.3333, 0.0, 0.4306], ["Si", 0.1667, 0.1667, 0.4306], ["Si", 0.3333, 0.5, 0.4306], ["Si", 0.5, 0.8333, 0.4306], ["Si", 0.5, 0.3333, 0.4306], ["Si", 0.6667, 0.6667, 0.4306], ["Si", 0.8333, 0.0, 0.4306], ["Si", 0.6667, 0.1667, 0.4306], ["Si", 0.8333, 0.5, 0.4306], ["Si", 0.0, 0.8333, 0.4306], ["Si", 0.0, 0.3333, 0.4306], ["C", 1.0, 0.5, 0.417], ["C", 0.1667, 0.8333, 0.417], ["C", 0.0, 0.0, 0.417], ["C", 0.1667, 0.3333, 0.417], ["C", 0.3333, 0.6667, 0.417], ["C", 0.3333, 0.1667, 0.417], ["C", 0.5, 0.5, 0.417], ["C", 0.6667, 0.8333, 0.417], ["C", 0.5, 1.0, 0.417], ["C", 0.6667, 0.3333, 0.417], ["C", 0.8333, 0.6667, 0.417], ["C", 0.8333, 0.1667, 0.417], ["Si", 1.0, 0.5, 0.376], ["Si", 0.1667, 0.8333, 0.376], ["Si", 0.0, 0.0, 0.376], ["Si", 0.1667, 0.3333, 0.376], ["Si", 0.3333, 0.6667, 0.376], ["Si", 0.3333, 0.1667, 0.376], ["Si", 0.5, 0.5, 0.376], ["Si", 0.6667, 0.8333, 0.376], ["Si", 0.5, 1.0, 0.376], ["Si", 0.6667, 0.3333, 0.376], ["Si", 0.8333, 0.6667, 0.376], ["Si", 0.8333, 0.1667, 0.376], ["C", 0.1667, 0.6667, 0.3623], ["C", 0.3333, 0.0, 0.3623], ["C", 0.1667, 0.1667, 0.3623], ["C", 0.3333, 0.5, 0.3623], ["C", 0.5, 0.8333, 0.3623], ["C", 0.5, 0.3333, 0.3623], ["C", 0.6667, 0.6667, 0.3623], ["C", 0.8333, 0.0, 0.3623], ["C", 0.6667, 0.1667, 0.3623], ["C", 0.8333, 0.5, 0.3623], ["C", 0.0, 0.8333, 0.3623], ["C", 0.0, 0.3333, 0.3623], ["H", 0.1667, 0.6667, 0.3391], ["H", 0.3333, 0.0, 0.3391], ["H", 0.1667, 0.1667, 0.3391], ["H", 0.3333, 0.5, 0.3391], ["H", 0.5, 0.8333, 0.3391], ["H", 0.5, 0.3333, 0.3391], ["H", 0.6667, 0.6667, 0.3391], ["H", 0.8333, 0.0, 0.3391], ["H", 0.6667, 0.1667, 0.3391], ["H", 0.8333, 0.5, 0.3391], ["H", 0.0, 0.8333, 0.3391], ["H", 0.0, 0.3333, 0.3391], ["Si", 0.9994, 0.5073, 0.9983], ["Si", 0.1662, 0.8361, 0.9989], ["Si", 0.9976, 0.0006, 0.0016], ["Si", 0.1687, 0.3396, 0.0004], ["Si", 0.3301, 0.6695, 0.9984], ["Si", 0.3296, 0.1687, 0.9976], ["Si", 0.5025, 0.5053, 0.9989], ["Si", 0.6661, 0.8329, 0.0], ["Si", 0.4951, 0.9985, 0.0001], ["Si", 0.6657, 0.336, 0.9982], ["Si", 0.8293, 0.6665, 0.9999], ["Si", 0.8314, 0.1661, 0.0008], ["C", 0.1656, 0.67, 0.0136], ["C", 0.3313, 0.0037, 0.0131], ["C", 0.1652, 0.1693, 0.0135], ["C", 0.3346, 0.5043, 0.0131], ["C", 0.4993, 0.8341, 0.0132], ["C", 0.4974, 0.3345, 0.012], ["C", 0.666, 0.6684, 0.0142], ["C", 0.8316, 0.0006, 0.0143], ["C", 0.6644, 0.1674, 0.0132], ["C", 0.8312, 0.5015, 0.0135], ["C", 0.9982, 0.8339, 0.0131], ["C", 0.9991, 0.3367, 0.0124], ["Si", 0.1665, 0.6673, 0.0541], ["Si", 0.3331, 0.0009, 0.0541], ["Si", 0.167, 0.1673, 0.0545], ["Si", 0.3338, 0.5011, 0.0541], ["Si", 0.4997, 0.8332, 0.0542], ["Si", 0.4995, 0.3333, 0.0536], ["Si", 0.6663, 0.6666, 0.0547], ["Si", 0.8327, 0.9999, 0.055], ["Si", 0.6661, 0.167, 0.0543], ["Si", 0.8329, 0.5002, 0.0541], ["Si", 0.9998, 0.8329, 0.0543], ["Si", 0.9999, 0.3344, 0.0541], ["C", 0.1667, 0.5, 0.0682], ["C", 0.3333, 0.8333, 0.0682], ["C", 0.1667, 1.0, 0.0682], ["C", 0.3333, 0.3333, 0.0682], ["C", 0.5, 0.6667, 0.0682], ["C", 0.5, 0.1667, 0.0682], ["C", 0.6667, 0.5, 0.0682], ["C", 0.8333, 0.8333, 0.0682], ["C", 0.6667, 1.0, 0.0682], ["C", 0.8333, 0.3333, 0.0682], ["C", 0.0, 0.6667, 0.0682], ["C", 0.0, 0.1667, 0.0682], ["Si", 0.1667, 0.5, 0.1092], ["Si", 0.3333, 0.8333, 0.1092], ["Si", 0.1667, 1.0, 0.1092], ["Si", 0.3333, 0.3333, 0.1092], ["Si", 0.5, 0.6667, 0.1092], ["Si", 0.5, 0.1667, 0.1092], ["Si", 0.6667, 0.5, 0.1092], ["Si", 0.8333, 0.8333, 0.1092], ["Si", 0.6667, 1.0, 0.1092], ["Si", 0.8333, 0.3333, 0.1092], ["Si", 0.0, 0.6667, 0.1092], ["Si", 0.0, 0.1667, 0.1092], ["C", 0.1667, 0.6667, 0.1229], ["C", 0.3333, 0.0, 0.1229], ["C", 0.1667, 0.1667, 0.1229], ["C", 0.3333, 0.5, 0.1229], ["C", 0.5, 0.8333, 0.1229], ["C", 0.5, 0.3333, 0.1229], ["C", 0.6667, 0.6667, 0.1229], ["C", 0.8333, 0.0, 0.1229], ["C", 0.6667, 0.1667, 0.1229], ["C", 0.8333, 0.5, 0.1229], ["C", 0.0, 0.8333, 0.1229], ["C", 0.0, 0.3333, 0.1229], ["Si", 0.1667, 0.6667, 0.1639], ["Si", 0.3333, 0.0, 0.1639], ["Si", 0.1667, 0.1667, 0.1639], ["Si", 0.3333, 0.5, 0.1639], ["Si", 0.5, 0.8333, 0.1639], ["Si", 0.5, 0.3333, 0.1639], ["Si", 0.6667, 0.6667, 0.1639], ["Si", 0.8333, 0.0, 0.1639], ["Si", 0.6667, 0.1667, 0.1639], ["Si", 0.8333, 0.5, 0.1639], ["Si", 0.0, 0.8333, 0.1639], ["Si", 0.0, 0.3333, 0.1639], ["C", 1.0, 0.5, 0.1774], ["C", 0.1667, 0.8333, 0.1774], ["C", 0.0, 0.0, 0.1774], ["C", 0.1667, 0.3333, 0.1774], ["C", 0.3333, 0.6667, 0.1774], ["C", 0.3333, 0.1667, 0.1774], ["C", 0.5, 0.5, 0.1774], ["C", 0.6667, 0.8333, 0.1774], ["C", 0.5, 1.0, 0.1774], ["C", 0.6667, 0.3333, 0.1774], ["C", 0.8333, 0.6667, 0.1774], ["C", 0.8333, 0.1667, 0.1774], ["Si", 1.0, 0.5, 0.2185], ["Si", 0.1667, 0.8333, 0.2185], ["Si", 0.0, 0.0, 0.2185], ["Si", 0.1667, 0.3333, 0.2185], ["Si", 0.3333, 0.6667, 0.2185], ["Si", 0.3333, 0.1667, 0.2185], ["Si", 0.5, 0.5, 0.2185], ["Si", 0.6667, 0.8333, 0.2185], ["Si", 0.5, 1.0, 0.2185], ["Si", 0.6667, 0.3333, 0.2185], ["Si", 0.8333, 0.6667, 0.2185], ["Si", 0.8333, 0.1667, 0.2185], ["C", 0.1667, 0.6667, 0.2321], ["C", 0.3333, 0.0, 0.2321], ["C", 0.1667, 0.1667, 0.2321], ["C", 0.3333, 0.5, 0.2321], ["C", 0.5, 0.8333, 0.2321], ["C", 0.5, 0.3333, 0.2321], ["C", 0.6667, 0.6667, 0.2321], ["C", 0.8333, 0.0, 0.2321], ["C", 0.6667, 0.1667, 0.2321], ["C", 0.8333, 0.5, 0.2321], ["C", 0.0, 0.8333, 0.2321], ["C", 0.0, 0.3333, 0.2321], ["H", 0.1667, 0.6667, 0.2553], ["H", 0.3333, 0.0, 0.2553], ["H", 0.1667, 0.1667, 0.2553], ["H", 0.3333, 0.5, 0.2553], ["H", 0.5, 0.8333, 0.2553], ["H", 0.5, 0.3333, 0.2553], ["H", 0.6667, 0.6667, 0.2553], ["H", 0.8333, 0.0, 0.2553], ["H", 0.6667, 0.1667, 0.2553], ["H", 0.8333, 0.5, 0.2553], ["H", 0.0, 0.8333, 0.2553], ["H", 0.0, 0.3333, 0.2553], ["O", 0.312, 0.6745, 0.7995], ["O", 0.1788, 0.3429, 0.9641], ["O", 0.7092, 0.6396, 0.8446], ["O", 0.6674, 0.084, 0.9142], ["N", 0.1805, 0.0034, 0.6809], ["O", 0.0882, 0.9716, 0.7454], ["O", 0.9748, 0.866, 0.871], ["Ga", 0.3443, 0.011, 0.6545], ["Ga", 0.2163, 0.126, 0.7673], ["O", 0.6699, 0.0474, 0.6824], ["Ga", 0.8309, 0.9218, 0.8722], ["O", 0.492, 0.9977, 0.9644], ["Ga", 0.6533, 0.1592, 0.9494], ["O", 0.9339, 0.7222, 0.7269], ["O", 0.3601, 0.1323, 0.7901], ["O", 0.8439, 0.173, 0.6299], ["Ga", 0.6542, 0.608, 0.8042], ["O", 0.7057, 0.4381, 0.8088], ["O", 0.165, 0.7935, 0.9048], ["Ga", 0.002, 0.7835, 0.7691], ["Ga", 0.9594, 0.2374, 0.8361], ["Ga", 0.8373, 0.4882, 0.6531], ["Ga", 0.0107, 0.8356, 0.6533], ["Ga", 0.2978, 0.6941, 0.7605], ["O", 0.6618, 0.8357, 0.6308], ["In", 0.2204, 0.8634, 0.7132], ["O", 0.2151, 0.8875, 0.8409], ["In", 0.6501, 0.2122, 0.7092], ["O", 0.015, 0.6254, 0.7856], ["O", 0.7445, 0.8762, 0.7249], ["O", 0.6762, 0.3509, 0.629], ["O", 0.8547, 0.8181, 0.6738], ["O", 0.4917, 0.1971, 0.6759], ["O", 0.1681, 0.8372, 0.6299], ["Ga", 0.9971, 0.2412, 0.7704], ["Ga", 0.8349, 0.4923, 0.9427], ["Ga", 0.7025, 0.6889, 0.9363], ["Ga", 0.3175, 0.8693, 0.8783], ["Ga", 0.5971, 0.8887, 0.9031], ["O", 0.8775, 0.2545, 0.8691], ["O", 0.6705, 0.1257, 0.7509], ["O", 0.1874, 0.4564, 0.9032], ["In", 0.9537, 0.9548, 0.7089], ["N", 0.7657, 0.4251, 0.734], ["O", 0.4667, 0.0587, 0.8666], ["Ga", 0.5532, 0.7282, 0.7166], ["Ga", 0.7368, 0.5878, 0.7382], ["O", 0.8157, 0.6129, 0.9118], ["Ga", 0.4012, 0.4458, 0.7537], ["N", 0.6725, 0.333, 0.9611], ["N", 0.7644, 0.8734, 0.9118], ["O", 0.3168, 0.2643, 0.7372], ["O", 0.3078, 0.1687, 0.9618], ["Ga", 0.9817, 0.7166, 0.8902], ["Ga", 0.6949, 0.9666, 0.7527], ["Ga", 0.3393, 0.1837, 0.7025], ["O", 0.4945, 0.8179, 0.7453], ["O", 0.9947, 0.0092, 0.9652], ["N", 0.324, 0.6738, 0.9619], ["O", 0.9999, 0.1449, 0.6819], ["In", 0.3499, 0.5276, 0.9384], ["N", 0.5064, 0.5094, 0.6328], ["O", 0.4075, 0.8238, 0.909], ["O", 0.4141, 0.0782, 0.724], ["Ga", 0.9872, 0.3171, 0.9058], ["O", 0.0032, 0.5144, 0.6295], ["Ga", 0.8435, 0.0077, 0.9427], ["O", 0.4865, 0.9845, 0.631], ["O", 0.5597, 0.5652, 0.7305], ["O", 0.0162, 0.9012, 0.8021], ["Ga", 0.3867, 0.0682, 0.8298], ["O", 0.147, 0.3958, 0.8382], ["Ga", 0.1504, 0.1725, 0.6559], ["O", 0.688, 0.836, 0.9645], ["Ga", 0.2632, 0.5221, 0.8675], ["Ga", 0.6747, 0.677, 0.6578], ["Ga", 0.2817, 0.7981, 0.9415], ["O", 0.1266, 0.6199, 0.723], ["O", 0.9715, 0.5977, 0.8562], ["O", 0.5158, 0.5257, 0.9636], ["O", 0.009, 0.6548, 0.6739], ["O", 0.998, 0.3033, 0.734], ["O", 0.4994, 0.0001, 0.8096], ["Ga", 0.1493, 0.1713, 0.9477], ["Ga", 0.856, 0.1827, 0.6689], ["O", 0.3161, 0.6517, 0.6301], ["In", 0.5003, 0.8161, 0.826], ["O", 0.2715, 0.1548, 0.8417], ["O", 0.8559, 0.375, 0.9138], ["O", 0.2972, 0.5329, 0.7423], ["O", 0.181, 0.3262, 0.6301], ["Ga", 0.1454, 0.4556, 0.7155], ["O", 0.8177, 0.1457, 0.9646], ["O", 0.6333, 0.3893, 0.8696], ["O", 0.3438, 0.1631, 0.6293], ["O", 0.6329, 0.8774, 0.8631], ["O", 0.8503, 0.674, 0.6288], ["O", 0.1712, 0.8462, 0.9639], ["O", 0.8689, 0.0417, 0.7725], ["O", 0.789, 0.6794, 0.7739], ["O", 0.0314, 0.0054, 0.6297], ["Ga", 0.1743, 0.6514, 0.6567], ["O", 0.1928, 0.5015, 0.6769], ["O", 0.3295, 0.8386, 0.6748], ["O", 0.8174, 0.6566, 0.9643], ["O", 0.691, 0.5106, 0.6738], ["O", 0.919, 0.3009, 0.7998], ["O", 0.5358, 0.5887, 0.9098], ["O", 0.3059, 0.7069, 0.8558], ["Ga", 0.0909, 0.9813, 0.8405], ["In", 0.1398, 0.6746, 0.8233], ["Ga", 0.5763, 0.5305, 0.8758], ["Ga", 0.5221, 0.358, 0.6534], ["Ga", 0.8566, 0.9342, 0.8051], ["In", 0.6753, 0.2282, 0.8836], ["O", 0.3282, 0.3209, 0.6758], ["N", 0.5166, 0.6976, 0.6771], ["Ga", 0.9367, 0.5531, 0.7112], ["In", 0.4545, 0.0325, 0.7668], ["O", 0.4154, 0.4988, 0.8547], ["O", 0.0138, 0.1635, 0.9196], ["In", 0.3034, 0.3429, 0.8219], ["O", 0.4653, 0.4763, 0.7914], ["O", 0.9967, 0.5199, 0.9634], ["O", 0.1648, 0.2511, 0.7846], ["O", 0.6591, 0.7967, 0.8017], ["Ga", 0.7841, 0.5098, 0.8444], ["Ga", 0.357, 0.5139, 0.6578], ["N", 0.9364, 0.0475, 0.8391], ["Ga", 0.544, 0.8794, 0.6602], ["O", 0.2488, 0.8408, 0.7581], ["O", 0.8492, 0.3526, 0.6812], ["In", 0.8308, 0.4128, 0.7776]]}, "structure_after_r2scan": {"lattice_angstrom": [[9.228, 5.328, 0.0], [-9.228, 5.328, 0.0], [0.0, 0.0, 46.102]], "sites_fractional": [["Si", 0.0012, 0.4991, 0.5938], ["Si", 0.1673, 0.8324, 0.5935], ["Si", 0.0052, 0.0009, 0.5945], ["Si", 0.1693, 0.3322, 0.5944], ["Si", 0.3314, 0.6629, 0.5943], ["Si", 0.3356, 0.1646, 0.5938], ["Si", 0.5011, 0.5001, 0.5953], ["Si", 0.6675, 0.8333, 0.5952], ["Si", 0.4999, 0.996, 0.5949], ["Si", 0.6681, 0.3324, 0.5934], ["Si", 0.8352, 0.6653, 0.5929], ["Si", 0.8366, 0.1666, 0.5955], ["C", 0.1675, 0.6664, 0.5807], ["C", 0.3347, 0.998, 0.5808], ["C", 0.1694, 0.1664, 0.5806], ["C", 0.3347, 0.4993, 0.5809], ["C", 0.4998, 0.8308, 0.5813], ["C", 0.5008, 0.3329, 0.5809], ["C", 0.6679, 0.6666, 0.5812], ["C", 0.8361, 0.9994, 0.5818], ["C", 0.6672, 0.164, 0.5817], ["C", 0.8346, 0.4983, 0.5801], ["C", 0.0016, 0.8332, 0.5805], ["C", 0.0024, 0.333, 0.5811], ["Si", 0.1669, 0.6666, 0.5397], ["Si", 0.3337, 0.9996, 0.5397], ["Si", 0.167, 0.1667, 0.5397], ["Si", 0.3337, 0.4999, 0.5399], ["Si", 0.4999, 0.8328, 0.5401], ["Si", 0.4999, 0.3335, 0.5399], ["Si", 0.6665, 0.6666, 0.5401], ["Si", 0.8339, 0.9998, 0.5403], ["Si", 0.6666, 0.1658, 0.5402], ["Si", 0.8335, 0.4995, 0.5394], ["Si", 0.0002, 0.8336, 0.5396], ["Si", 0.0003, 0.3331, 0.54], ["C", 0.1667, 0.5, 0.5263], ["C", 0.3333, 0.8333, 0.5263], ["C", 0.1667, 1.0, 0.5263], ["C", 0.3333, 0.3333, 0.5263], ["C", 0.5, 0.6667, 0.5263], ["C", 0.5, 0.1667, 0.5263], ["C", 0.6667, 0.5, 0.5263], ["C", 0.8333, 0.8333, 0.5263], ["C", 0.6667, 1.0, 0.5263], ["C", 0.8333, 0.3333, 0.5263], ["C", 0.0, 0.6667, 0.5263], ["C", 0.0, 0.1667, 0.5263], ["Si", 0.1667, 0.5, 0.4852], ["Si", 0.3333, 0.8333, 0.4852], ["Si", 0.1667, 1.0, 0.4852], ["Si", 0.3333, 0.3333, 0.4852], ["Si", 0.5, 0.6667, 0.4852], ["Si", 0.5, 0.1667, 0.4852], ["Si", 0.6667, 0.5, 0.4852], ["Si", 0.8333, 0.8333, 0.4852], ["Si", 0.6667, 1.0, 0.4852], ["Si", 0.8333, 0.3333, 0.4852], ["Si", 0.0, 0.6667, 0.4852], ["Si", 0.0, 0.1667, 0.4852], ["C", 0.1667, 0.6667, 0.4715], ["C", 0.3333, 0.0, 0.4715], ["C", 0.1667, 0.1667, 0.4715], ["C", 0.3333, 0.5, 0.4715], ["C", 0.5, 0.8333, 0.4715], ["C", 0.5, 0.3333, 0.4715], ["C", 0.6667, 0.6667, 0.4715], ["C", 0.8333, 0.0, 0.4715], ["C", 0.6667, 0.1667, 0.4715], ["C", 0.8333, 0.5, 0.4715], ["C", 0.0, 0.8333, 0.4715], ["C", 0.0, 0.3333, 0.4715], ["Si", 0.1667, 0.6667, 0.4306], ["Si", 0.3333, 0.0, 0.4306], ["Si", 0.1667, 0.1667, 0.4306], ["Si", 0.3333, 0.5, 0.4306], ["Si", 0.5, 0.8333, 0.4306], ["Si", 0.5, 0.3333, 0.4306], ["Si", 0.6667, 0.6667, 0.4306], ["Si", 0.8333, 0.0, 0.4306], ["Si", 0.6667, 0.1667, 0.4306], ["Si", 0.8333, 0.5, 0.4306], ["Si", 0.0, 0.8333, 0.4306], ["Si", 0.0, 0.3333, 0.4306], ["C", 1.0, 0.5, 0.417], ["C", 0.1667, 0.8333, 0.417], ["C", 0.0, 0.0, 0.417], ["C", 0.1667, 0.3333, 0.417], ["C", 0.3333, 0.6667, 0.417], ["C", 0.3333, 0.1667, 0.417], ["C", 0.5, 0.5, 0.417], ["C", 0.6667, 0.8333, 0.417], ["C", 0.5, 1.0, 0.417], ["C", 0.6667, 0.3333, 0.417], ["C", 0.8333, 0.6667, 0.417], ["C", 0.8333, 0.1667, 0.417], ["Si", 1.0, 0.5, 0.376], ["Si", 0.1667, 0.8333, 0.376], ["Si", 0.0, 0.0, 0.376], ["Si", 0.1667, 0.3333, 0.376], ["Si", 0.3333, 0.6667, 0.376], ["Si", 0.3333, 0.1667, 0.376], ["Si", 0.5, 0.5, 0.376], ["Si", 0.6667, 0.8333, 0.376], ["Si", 0.5, 1.0, 0.376], ["Si", 0.6667, 0.3333, 0.376], ["Si", 0.8333, 0.6667, 0.376], ["Si", 0.8333, 0.1667, 0.376], ["C", 0.1667, 0.6667, 0.3623], ["C", 0.3333, 0.0, 0.3623], ["C", 0.1667, 0.1667, 0.3623], ["C", 0.3333, 0.5, 0.3623], ["C", 0.5, 0.8333, 0.3623], ["C", 0.5, 0.3333, 0.3623], ["C", 0.6667, 0.6667, 0.3623], ["C", 0.8333, 0.0, 0.3623], ["C", 0.6667, 0.1667, 0.3623], ["C", 0.8333, 0.5, 0.3623], ["C", 0.0, 0.8333, 0.3623], ["C", 0.0, 0.3333, 0.3623], ["H", 0.1667, 0.6667, 0.3391], ["H", 0.3333, 0.0, 0.3391], ["H", 0.1667, 0.1667, 0.3391], ["H", 0.3333, 0.5, 0.3391], ["H", 0.5, 0.8333, 0.3391], ["H", 0.5, 0.3333, 0.3391], ["H", 0.6667, 0.6667, 0.3391], ["H", 0.8333, 0.0, 0.3391], ["H", 0.6667, 0.1667, 0.3391], ["H", 0.8333, 0.5, 0.3391], ["H", 0.0, 0.8333, 0.3391], ["H", 0.0, 0.3333, 0.3391], ["Si", 0.9986, 0.5054, 0.9987], ["Si", 0.1657, 0.835, 0.9993], ["Si", 0.9967, 0.9986, 0.0022], ["Si", 0.1676, 0.3373, 0.0008], ["Si", 0.3295, 0.6676, 0.9992], ["Si", 0.329, 0.1671, 0.998], ["Si", 0.5021, 0.5039, 0.9996], ["Si", 0.6652, 0.8314, 0.0009], ["Si", 0.4947, 0.997, 0.0006], ["Si", 0.6647, 0.3337, 0.9986], ["Si", 0.8291, 0.6649, 0.0003], ["Si", 0.8309, 0.1643, 0.0013], ["C", 0.1648, 0.6685, 0.0137], ["C", 0.3309, 0.0024, 0.0133], ["C", 0.1644, 0.1676, 0.0136], ["C", 0.3338, 0.5021, 0.0133], ["C", 0.4985, 0.8325, 0.0136], ["C", 0.4971, 0.3333, 0.0122], ["C", 0.6658, 0.667, 0.0145], ["C", 0.8312, 0.9992, 0.0146], ["C", 0.6641, 0.1659, 0.0135], ["C", 0.8307, 0.4999, 0.0135], ["C", 0.9976, 0.8323, 0.0132], ["C", 0.9986, 0.3353, 0.0124], ["Si", 0.1663, 0.6671, 0.0543], ["Si", 0.3329, 0.0007, 0.0542], ["Si", 0.1668, 0.167, 0.0546], ["Si", 0.3337, 0.5006, 0.0543], ["Si", 0.4995, 0.8329, 0.0544], ["Si", 0.4993, 0.333, 0.0538], ["Si", 0.6663, 0.6663, 0.0549], ["Si", 0.8326, 0.9997, 0.0552], ["Si", 0.666, 0.1667, 0.0544], ["Si", 0.8328, 0.4999, 0.0543], ["Si", 0.9996, 0.8325, 0.0545], ["Si", 0.9998, 0.3341, 0.0542], ["C", 0.1667, 0.5, 0.0682], ["C", 0.3333, 0.8333, 0.0682], ["C", 0.1667, 1.0, 0.0682], ["C", 0.3333, 0.3333, 0.0682], ["C", 0.5, 0.6667, 0.0682], ["C", 0.5, 0.1667, 0.0682], ["C", 0.6667, 0.5, 0.0682], ["C", 0.8333, 0.8333, 0.0682], ["C", 0.6667, 1.0, 0.0682], ["C", 0.8333, 0.3333, 0.0682], ["C", 0.0, 0.6667, 0.0682], ["C", 0.0, 0.1667, 0.0682], ["Si", 0.1667, 0.5, 0.1092], ["Si", 0.3333, 0.8333, 0.1092], ["Si", 0.1667, 1.0, 0.1092], ["Si", 0.3333, 0.3333, 0.1092], ["Si", 0.5, 0.6667, 0.1092], ["Si", 0.5, 0.1667, 0.1092], ["Si", 0.6667, 0.5, 0.1092], ["Si", 0.8333, 0.8333, 0.1092], ["Si", 0.6667, 1.0, 0.1092], ["Si", 0.8333, 0.3333, 0.1092], ["Si", 0.0, 0.6667, 0.1092], ["Si", 0.0, 0.1667, 0.1092], ["C", 0.1667, 0.6667, 0.1229], ["C", 0.3333, 0.0, 0.1229], ["C", 0.1667, 0.1667, 0.1229], ["C", 0.3333, 0.5, 0.1229], ["C", 0.5, 0.8333, 0.1229], ["C", 0.5, 0.3333, 0.1229], ["C", 0.6667, 0.6667, 0.1229], ["C", 0.8333, 0.0, 0.1229], ["C", 0.6667, 0.1667, 0.1229], ["C", 0.8333, 0.5, 0.1229], ["C", 0.0, 0.8333, 0.1229], ["C", 0.0, 0.3333, 0.1229], ["Si", 0.1667, 0.6667, 0.1639], ["Si", 0.3333, 0.0, 0.1639], ["Si", 0.1667, 0.1667, 0.1639], ["Si", 0.3333, 0.5, 0.1639], ["Si", 0.5, 0.8333, 0.1639], ["Si", 0.5, 0.3333, 0.1639], ["Si", 0.6667, 0.6667, 0.1639], ["Si", 0.8333, 0.0, 0.1639], ["Si", 0.6667, 0.1667, 0.1639], ["Si", 0.8333, 0.5, 0.1639], ["Si", 0.0, 0.8333, 0.1639], ["Si", 0.0, 0.3333, 0.1639], ["C", 1.0, 0.5, 0.1774], ["C", 0.1667, 0.8333, 0.1774], ["C", 0.0, 0.0, 0.1774], ["C", 0.1667, 0.3333, 0.1774], ["C", 0.3333, 0.6667, 0.1774], ["C", 0.3333, 0.1667, 0.1774], ["C", 0.5, 0.5, 0.1774], ["C", 0.6667, 0.8333, 0.1774], ["C", 0.5, 1.0, 0.1774], ["C", 0.6667, 0.3333, 0.1774], ["C", 0.8333, 0.6667, 0.1774], ["C", 0.8333, 0.1667, 0.1774], ["Si", 1.0, 0.5, 0.2185], ["Si", 0.1667, 0.8333, 0.2185], ["Si", 0.0, 0.0, 0.2185], ["Si", 0.1667, 0.3333, 0.2185], ["Si", 0.3333, 0.6667, 0.2185], ["Si", 0.3333, 0.1667, 0.2185], ["Si", 0.5, 0.5, 0.2185], ["Si", 0.6667, 0.8333, 0.2185], ["Si", 0.5, 1.0, 0.2185], ["Si", 0.6667, 0.3333, 0.2185], ["Si", 0.8333, 0.6667, 0.2185], ["Si", 0.8333, 0.1667, 0.2185], ["C", 0.1667, 0.6667, 0.2321], ["C", 0.3333, 0.0, 0.2321], ["C", 0.1667, 0.1667, 0.2321], ["C", 0.3333, 0.5, 0.2321], ["C", 0.5, 0.8333, 0.2321], ["C", 0.5, 0.3333, 0.2321], ["C", 0.6667, 0.6667, 0.2321], ["C", 0.8333, 0.0, 0.2321], ["C", 0.6667, 0.1667, 0.2321], ["C", 0.8333, 0.5, 0.2321], ["C", 0.0, 0.8333, 0.2321], ["C", 0.0, 0.3333, 0.2321], ["H", 0.1667, 0.6667, 0.2553], ["H", 0.3333, 0.0, 0.2553], ["H", 0.1667, 0.1667, 0.2553], ["H", 0.3333, 0.5, 0.2553], ["H", 0.5, 0.8333, 0.2553], ["H", 0.5, 0.3333, 0.2553], ["H", 0.6667, 0.6667, 0.2553], ["H", 0.8333, 0.0, 0.2553], ["H", 0.6667, 0.1667, 0.2553], ["H", 0.8333, 0.5, 0.2553], ["H", 0.0, 0.8333, 0.2553], ["H", 0.0, 0.3333, 0.2553], ["O", 0.3157, 0.6664, 0.8015], ["O", 0.1777, 0.3383, 0.9643], ["O", 0.7058, 0.624, 0.845], ["O", 0.6632, 0.0749, 0.915], ["N", 0.1732, 0.9841, 0.6838], ["O", 0.0859, 0.9525, 0.7476], ["O", 0.9718, 0.8577, 0.8722], ["Ga", 0.3394, 0.001, 0.6539], ["Ga", 0.214, 0.1141, 0.7676], ["O", 0.6642, 0.038, 0.6828], ["Ga", 0.8303, 0.916, 0.874], ["O", 0.4919, 0.9953, 0.9649], ["Ga", 0.6524, 0.1552, 0.95], ["O", 0.9184, 0.7089, 0.7267], ["O", 0.3563, 0.1208, 0.7909], ["O", 0.844, 0.1697, 0.6301], ["Ga", 0.6472, 0.5956, 0.8051], ["O", 0.7058, 0.4251, 0.8086], ["O", 0.1583, 0.7809, 0.9051], ["Ga", 0.983, 0.7702, 0.7701], ["Ga", 0.9584, 0.2298, 0.8368], ["Ga", 0.8323, 0.4802, 0.6524], ["Ga", 0.0048, 0.8263, 0.6524], ["Ga", 0.3208, 0.691, 0.7627], ["O", 0.6577, 0.8291, 0.6308], ["In", 0.225, 0.8507, 0.714], ["O", 0.2098, 0.8753, 0.841], ["In", 0.6444, 0.2055, 0.7087], ["O", 0.013, 0.6224, 0.7857], ["O", 0.754, 0.8726, 0.7239], ["O", 0.6715, 0.3438, 0.6291], ["O", 0.8496, 0.8088, 0.673], ["O", 0.4837, 0.1862, 0.6761], ["O", 0.1668, 0.8349, 0.6302], ["Ga", 0.9961, 0.2313, 0.7712], ["Ga", 0.8323, 0.4863, 0.9431], ["Ga", 0.6934, 0.6802, 0.9384], ["Ga", 0.313, 0.8571, 0.8794], ["Ga", 0.5934, 0.8798, 0.9045], ["O", 0.8753, 0.2486, 0.8693], ["O", 0.6701, 0.1168, 0.7502], ["O", 0.1857, 0.4484, 0.9037], ["In", 0.9606, 0.9395, 0.7079], ["N", 0.76, 0.4132, 0.7341], ["O", 0.4603, 0.0464, 0.8675], ["Ga", 0.5636, 0.7229, 0.7155], ["Ga", 0.7263, 0.5714, 0.7379], ["O", 0.8099, 0.6012, 0.9115], ["Ga", 0.3952, 0.4343, 0.7535], ["N", 0.6714, 0.3287, 0.9614], ["N", 0.7613, 0.8658, 0.9132], ["O", 0.3068, 0.2519, 0.7374], ["O", 0.3079, 0.1672, 0.9622], ["Ga", 0.9757, 0.704, 0.8903], ["Ga", 0.7021, 0.9637, 0.7508], ["Ga", 0.3296, 0.1705, 0.7023], ["O", 0.5101, 0.8027, 0.7467], ["O", 0.9932, 0.006, 0.9657], ["N", 0.3215, 0.6683, 0.9625], ["O", 0.995, 0.1371, 0.682], ["In", 0.346, 0.5213, 0.9393], ["N", 0.5033, 0.5021, 0.6331], ["O", 0.4038, 0.8152, 0.9101], ["O", 0.4141, 0.0763, 0.7252], ["Ga", 0.9854, 0.3098, 0.9063], ["O", 0.001, 0.5092, 0.6296], ["Ga", 0.8404, 0.0017, 0.9438], ["O", 0.4842, 0.9794, 0.6311], ["O", 0.5514, 0.5514, 0.7297], ["O", 0.9996, 0.8823, 0.8039], ["Ga", 0.3812, 0.0555, 0.8308], ["O", 0.1466, 0.3856, 0.839], ["Ga", 0.1415, 0.176, 0.6548], ["O", 0.6862, 0.8328, 0.9653], ["Ga", 0.2639, 0.5119, 0.8682], ["Ga", 0.6707, 0.668, 0.6566], ["Ga", 0.2751, 0.7886, 0.9424], ["O", 0.1124, 0.609, 0.7225], ["O", 0.9684, 0.5875, 0.8561], ["O", 0.5158, 0.5256, 0.9641], ["O", 0.0026, 0.647, 0.6732], ["O", 0.9956, 0.2986, 0.7355], ["O", 0.4984, 0.9928, 0.8107], ["Ga", 0.1477, 0.1661, 0.9481], ["Ga", 0.8493, 0.1724, 0.6689], ["O", 0.3153, 0.6482, 0.6304], ["In", 0.4998, 0.8104, 0.8281], ["O", 0.2657, 0.1414, 0.8427], ["O", 0.8528, 0.3647, 0.9146], ["O", 0.2883, 0.5211, 0.7442], ["O", 0.1807, 0.3303, 0.63], ["Ga", 0.1403, 0.4522, 0.7162], ["O", 0.8159, 0.1417, 0.965], ["O", 0.6297, 0.3754, 0.8698], ["O", 0.342, 0.1583, 0.6298], ["O", 0.6318, 0.8709, 0.8646], ["O", 0.845, 0.6663, 0.6287], ["O", 0.17, 0.8439, 0.9642], ["O", 0.863, 0.0326, 0.7741], ["O", 0.7747, 0.6613, 0.7739], ["O", 0.0324, 0.0039, 0.6303], ["Ga", 0.1686, 0.6421, 0.6563], ["O", 0.1922, 0.4977, 0.6777], ["O", 0.3277, 0.8301, 0.6747], ["O", 0.816, 0.6523, 0.9645], ["O", 0.6854, 0.4992, 0.674], ["O", 0.9202, 0.2952, 0.8003], ["O", 0.5324, 0.5804, 0.9102], ["O", 0.3029, 0.6962, 0.857], ["Ga", 0.0847, 0.9687, 0.8411], ["In", 0.1378, 0.6648, 0.8235], ["Ga", 0.5777, 0.52, 0.877], ["Ga", 0.5149, 0.3466, 0.6528], ["Ga", 0.8481, 0.9252, 0.8069], ["In", 0.673, 0.2175, 0.8843], ["O", 0.3176, 0.307, 0.6759], ["N", 0.5151, 0.6907, 0.6769], ["Ga", 0.926, 0.5431, 0.7099], ["In", 0.4597, 0.0303, 0.7676], ["O", 0.4138, 0.4835, 0.8559], ["O", 0.0113, 0.1568, 0.9199], ["In", 0.3009, 0.33, 0.8227], ["O", 0.4599, 0.4626, 0.7914], ["O", 0.9954, 0.5176, 0.9636], ["O", 0.1586, 0.2336, 0.786], ["O", 0.6544, 0.783, 0.8045], ["Ga", 0.7804, 0.4949, 0.8443], ["Ga", 0.3536, 0.5104, 0.6569], ["N", 0.9339, 0.04, 0.8405], ["Ga", 0.5392, 0.8703, 0.6596], ["O", 0.2702, 0.8307, 0.7574], ["O", 0.8447, 0.3446, 0.6811], ["In", 0.8343, 0.407, 0.7771]]}, "definitions": "The barrier for holes is the channel's valence edge less the insulator's, and that for electrons is the insulator's conduction edge less the channel's. By our own rule, the glass's valence edge passes over one filled level for every 20 anions, which in oxides usually puts it 0.2 to 0.7 eV under the highest, and with nitrogen can put it further. Its conduction edge passes over up to as many empty levels that are spread over fewer than ten atoms.", "run_times": ["r²SCAN and HSE06 on the channel's crystal (8 atoms): 8 s on 16 vCPUs (Intel Xeon).", "melt, quench and vibrations of the glass with PET-MAD, 6 runs (124 atoms): 2,770 to 3,298 s each on 4 vCPUs (AMD EPYC).", "r²SCAN relaxation of the glass in the DFT code, 6 runs (124 atoms): 160 to 546 s each on 16 vCPUs (AMD EPYC, Intel Xeon).", "levels of the glass in the DFT code, once with HSE06 and twice with dielectric-dependent PBE0, 6 runs (124 atoms): 528 to 2,396 s each on 16 vCPUs (AMD EPYC, Intel Xeon).", "melt and quench of the insulator on the channel with PET-MAD, 10 runs (301 atoms): 838 to 1,819 s each on 16 vCPUs (AMD EPYC, Intel Xeon).", "r²SCAN relaxation of the stack in the DFT code, 10 runs (397 atoms): 209 to 415 s each on 16 vCPUs (AMD EPYC, Intel Xeon)."]}